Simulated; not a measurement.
{"formula": "Al2O3", "space_group": "R-3c", "property": "a dopant's or impurity's charge states, levels and formation energy", "of": {"defect": "Rh on Al's site"}, "series": ["Guests on Al's site in Al2O3 (R-3c)", "Rh on Al's site in different crystals"], "results": {"r²SCAN": {"method": {"name": "r²SCAN supercell at one k-point, searched from several starting structures in PBEsol, corrected for its size, and set against HSE06's band edges, with the energies of the states that are stable or nearly so from a larger supercell of 190 atoms", "program": "VASP 6.6.1 for the supercells and the alignment of the band edges, and our DFT code for the host's permittivities, gap in HSE06 and competing phases, with our own scripts for the search, the relaxations and the size correction", "known_error": "As it's run here, against 33 measured levels of 4d and 5d metals on a site (21 in Si or Ge), this method was 0.18 eV off on average, or 14% of the gap (35% at worst), and mostly too high, where guessing mid-gap is 26% off. Any that it didn't find in the gap (5) count as at its edge. That passed our mark. The tests of the method as it's run here weren't blind: the calculation, and our rules for which values count, were refined after results on those cases had been seen, though nothing was fitted to them. Formation energies were checked only for 8 interstitial 3d metals in Si, and were 0.43 eV (16%) from measured ones on average, and mostly too low.", "formation_energies": "They are VASP's, all lowered by 0.11 eV, which is our DFT code's difference from it on single points at a charge of 0, each with its own elements. That is because VASP's PAW files here are lighter. At a charge of −4 the shifted energy still lies about 0.12 eV above our DFT code's."}, "values": {"host_band_gap_in_HSE06_eV": 8.11, "stable_charges": [3, 2, 1, 0, -1, -2, -4], "further_charges_may_be_stable": true, "transition_levels": [{"charges": "+3/+2", "above_valence_band_eV": 0.23, "below_conduction_band_eV": 7.87}, {"charges": "+2/+1", "above_valence_band_eV": 0.84, "below_conduction_band_eV": 7.27}, {"charges": "+1/0", "above_valence_band_eV": 1.95, "below_conduction_band_eV": 6.16}, {"charges": "0/-1", "above_valence_band_eV": 5.58, "below_conduction_band_eV": 2.53}, {"charges": "-1/-2", "above_valence_band_eV": 6.33, "below_conduction_band_eV": 1.78}, {"charges": "-2/-4", "above_valence_band_eV": 7.78, "below_conduction_band_eV": 0.33}], "formation_energy_with_fermi_level_at_valence_band_top_eV": {"+3": -2.31, "+2": -2.08, "+1": -1.24, "0": 0.71, "-1": 6.29, "-2": 12.62, "-3": 20.66, "-4": 28.17}, "formation_energy_with_fermi_level_in_mid_gap_eV": 0.71, "growth_for_these_energies": {"favours_the_defect": "most", "chemical_potentials_from_elements_at_0_K_eV": {"Rh": 0.0, "Al": -5.93}, "in_equilibrium_with": ["solid AlRhO₃ from our own calculations"]}, "unpaired_electrons": {"+3": 3, "+2": 2, "+1": 1, "0": 0, "-1": 1, "-2": 2, "-4": 0}, "capture_of_a_carrier": {"charge_before": -1, "captures": "hole", "zero_phonon_line_eV": 5.58, "relaxation_energy_eV": 1.49, "mean_phonon_energy_meV": 77, "huang_rhys_factor": 19.3, "classical_barrier_to_nonradiative_capture_eV": 2.8, "emission_peak_if_radiative_eV": 4.09, "emission_width_at_300_K_eV": 0.84}}, "bader_charges": {"method": "Bader's partition of r²SCAN's density in our DFT code, on VASP's structures and spins, in units of e. They are usually much smaller than formal charges.", "by_the_cell's_charge": {"+3": {"guest": 1.96, "atom_that_it_replaces": 2.6, "nearest_neighbours": [{"element": "O", "count": 6, "mean_charge": -1.3, "in_the_perfect_crystal": -1.73}]}, "+2": {"guest": 1.84, "atom_that_it_replaces": 2.6, "nearest_neighbours": [{"element": "O", "count": 6, "mean_charge": -1.37, "in_the_perfect_crystal": -1.73}]}, "+1": {"guest": 1.65, "atom_that_it_replaces": 2.6, "nearest_neighbours": [{"element": "O", "count": 6, "mean_charge": -1.45, "in_the_perfect_crystal": -1.73}]}, "0": {"guest": 1.34, "atom_that_it_replaces": 2.6, "nearest_neighbours": [{"element": "O", "count": 6, "mean_charge": -1.53, "in_the_perfect_crystal": -1.73}]}, "−1": {"guest": 0.97, "atom_that_it_replaces": 2.6, "nearest_neighbours": [{"element": "O", "count": 6, "mean_charge": -1.61, "in_the_perfect_crystal": -1.73}]}, "−2": {"guest": 0.55, "atom_that_it_replaces": 2.6, "nearest_neighbours": [{"element": "O", "count": 6, "mean_charge": -1.67, "in_the_perfect_crystal": -1.73}]}, "−4": {"guest": -0.9, "atom_that_it_replaces": 2.6, "nearest_neighbours": [{"element": "Al", "count": 1, "mean_charge": 2.52, "in_the_perfect_crystal": 2.6}, {"element": "O", "count": 2, "mean_charge": -1.59, "in_the_perfect_crystal": -1.73}]}}}, "second_code": {"method": "Our DFT code repeated the stable states in r²SCAN as single points on VASP's structures and spins, with its own PAW files and its own energies of the elements. It then searched each for a lower electronic state, with the spin free and the atoms held. The structures, the band edges, any change in a larger supercell and any hydrogen-like estimate are taken from the first calculation, so those aren't checked.", "levels_above_valence_band": {"(+3/+2)": {"VASP_eV": 0.23, "dft_eV": 0.27, "difference_as_percent_of_the_gap": 0.5}, "(+2/+1)": {"VASP_eV": 0.84, "dft_eV": 0.87, "difference_as_percent_of_the_gap": 0.4}, "(+1/0)": {"VASP_eV": 1.95, "dft_eV": 1.99, "difference_as_percent_of_the_gap": 0.5}, "(0/−1)": {"VASP_eV": 5.58, "dft_eV": 5.55, "difference_as_percent_of_the_gap": -0.4}, "(−1/−2)": {"VASP_eV": 6.33, "dft_eV": 6.25, "difference_as_percent_of_the_gap": -0.9}, "(−2/−4)": {"VASP_eV": 7.78, "dft_eV": 7.77, "difference_as_percent_of_the_gap": -0.1}}, "formation_energy_from_the_elements_in_mid_gap": {"VASP_eV": 6.75, "dft_eV": 6.64, "difference_as_percent": -1.6}, "search_by_charge": {"+3": "It found no state more than 0.05 eV lower.", "+2": "It found no state more than 0.05 eV lower.", "+1": "It found no state more than 0.05 eV lower.", "0": "It found no state more than 0.05 eV lower.", "−1": "It found no state more than 0.05 eV lower.", "−2": "It found no state more than 0.05 eV lower.", "−4": "It found no state more than 0.05 eV lower."}}, "g0w0": {"method": "Our DFT code ran G₀W₀ from r²SCAN, without spin–orbit coupling, on the host's own cell, with a k-mesh of 3×3×3, and on the defect's closed shells, with the supercell's 80 sites and one k-point. A closed shell's quasiparticle gives the level with the atoms held, and our own code corrects that for the cell's size, taking its charge as a point. VASP's energy of the relaxation that follows is added where an electron leaves, and subtracted where one arrives. A level that takes several electrons at once is the mean of its steps. These levels weren't converged in the cell's size or checked against measurements, and a d or f level can depend strongly on the functional from which G₀W₀ starts.", "host's_gap_eV": 9.68, "levels": {"(+1/0)": {"r²SCAN's_level_as_percent_of_HSE06's_gap": 24, "G₀W₀'s_level_above_its_valence_band_eV": 2.5, "as_percent_of_its_gap": 26, "steps": [{"from_charge": 0, "to_charge": 1, "G₀W₀'s_level_with_the_atoms_held_eV": 1.67, "r²SCAN's_relaxation_energy_eV": 0.84, "change_in_a_larger_supercell_eV": -0.02}]}, "(0/−1)": {"r²SCAN's_level_as_percent_of_HSE06's_gap": 69, "G₀W₀'s_level_above_its_valence_band_eV": 6.04, "as_percent_of_its_gap": 62, "steps": [{"from_charge": 0, "to_charge": -1, "G₀W₀'s_level_with_the_atoms_held_eV": 7.51, "r²SCAN's_relaxation_energy_eV": 1.41, "change_in_a_larger_supercell_eV": -0.06}]}}}}, "HSE06": {"method": {"name": "HSE06 supercell at one k-point, with the atoms relaxed from where r²SCAN left them after a search in PBEsol, and also from where the other hybrid did, and corrected for its size, with r²SCAN's changes of energy in a larger supercell of 190 atoms", "program": "Our DFT code, after the semilocal runs in VASP 6.6.1, with our own scripts for the search, the relaxations and the size correction", "known_error": "As it's run here, against 33 measured levels of 4d and 5d metals on a site (21 in Si or Ge), this method was 0.12 eV off on average, or 10% of the gap (32% at worst), and mostly too high, where guessing mid-gap is 26% off. Any that it didn't find in the gap (6) count as at its edge. That passed our mark. The tests of the method as it's run here weren't blind: the calculation, and our rules for which values count, were refined after results on those cases had been seen, though nothing was fitted to them."}, "values": {"host_band_gap_eV": 8.12, "stable_charges": [2, 1, 0, -1, -2, -4], "further_charges_may_be_stable": true, "transition_levels": [{"charges": "+2/+1", "above_valence_band_eV": 0.32, "below_conduction_band_eV": 7.8}, {"charges": "+1/0", "above_valence_band_eV": 1.6, "below_conduction_band_eV": 6.52}, {"charges": "0/-1", "above_valence_band_eV": 5.35, "below_conduction_band_eV": 2.77}, {"charges": "-1/-2", "above_valence_band_eV": 6.16, "below_conduction_band_eV": 1.96}, {"charges": "-2/-4", "above_valence_band_eV": 7.68, "below_conduction_band_eV": 0.44}], "capture_of_a_carrier": {"charge_before": -1, "captures": "hole", "zero_phonon_line_eV": 5.35, "relaxation_energy_eV": 1.52, "mean_phonon_energy_meV": 79, "huang_rhys_factor": 19.2, "classical_barrier_to_nonradiative_capture_eV": 2.42, "emission_peak_if_radiative_eV": 3.83, "emission_width_at_300_K_eV": 0.85}}}, "DD-RSH-CAM": {"method": {"name": "DD-RSH-CAM supercell at one k-point, with the atoms relaxed from where r²SCAN left them after a search in PBEsol, and also from where the other hybrid did, and corrected for its size, with r²SCAN's changes of energy in a larger supercell of 190 atoms", "program": "Our DFT code, after the semilocal runs in VASP 6.6.1, with our own scripts for the search, the relaxations and the size correction", "known_error": "As it's run here, against 31 measured levels of 4d and 5d metals on a site (21 in Si or Ge), this method was 0.17 eV off on average, or 13% of the gap (32% at worst), and mostly too high, where guessing mid-gap is 25% off. Any that it didn't find in the gap (6) count as at its edge. That passed our mark. It gave no value for 2 more. The tests of the method as it's run here weren't blind: the calculation, and our rules for which values count, were refined after results on those cases had been seen, though nothing was fitted to them."}, "values": {"host_band_gap_eV": 9.99, "stable_charges": [3, 2, 1, 0, -1, -2, -4], "further_charges_may_be_stable": true, "transition_levels": [{"charges": "+3/+2", "above_valence_band_eV": 0.72, "below_conduction_band_eV": 9.27}, {"charges": "+2/+1", "above_valence_band_eV": 1.12, "below_conduction_band_eV": 8.87}, {"charges": "+1/0", "above_valence_band_eV": 2.53, "below_conduction_band_eV": 7.46}, {"charges": "0/-1", "above_valence_band_eV": 6.35, "below_conduction_band_eV": 3.64}, {"charges": "-1/-2", "above_valence_band_eV": 7.18, "below_conduction_band_eV": 2.81}, {"charges": "-2/-4", "above_valence_band_eV": 9.37, "below_conduction_band_eV": 0.62}], "capture_of_a_carrier": {"charge_before": -1, "captures": "hole", "zero_phonon_line_eV": 6.35, "relaxation_energy_eV": 1.64, "mean_phonon_energy_meV": 81, "huang_rhys_factor": 20.3, "classical_barrier_to_nonradiative_capture_eV": 3.38, "emission_peak_if_radiative_eV": 4.71, "emission_width_at_300_K_eV": 0.89}}}}, "agreement": "The functionals r²SCAN, HSE06 and DD-RSH-CAM agree that this defect can turn positive (a donor level) or negative (an acceptor level), but not on its charges: in r²SCAN and DD-RSH-CAM it is stable at a charge of +3, +2, +1, 0, −1, −2 and −4; in HSE06 at +2, +1, 0, −1, −2 and −4. A level counts here however deep it is, and needn't dope the crystal. Further charges may be stable in each. Of the levels that can be compared, (+2/+1) differs most: r²SCAN, HSE06 and DD-RSH-CAM put it 10%, 4% and 11% of the way up their gaps, and differ by 7% of the gap. These results aren't independent: the hybrids start from r²SCAN's structures and spins, or from each other's, and try no other charge, and r²SCAN takes HSE06's band edges. At a charge of +4 their spins differ, with a net moment of 0 μB in r²SCAN, 4 μB in HSE06 and 4 μB in DD-RSH-CAM.", "formation_energy_from_the_elements_in_mid_gap": {"about": "The guest comes from its element at 0 K, and any atom that it replaces returns to its own, so no compound limits their chemical potentials. The Fermi level is in the middle of HSE06's gap, and each method has its own lowest charge there. The elements have r²SCAN's structures and magnetic orders in each method, but for weak moments and moves worth under 0.05 eV, and any change that r²SCAN found in a larger supercell is added in each. Unless it's noted otherwise, the r²SCAN and rev-vdW-DF2 values are VASP's, shifted by our DFT code's difference from it on single points in r²SCAN. The HSE06 value comes from the same code and supercells as its levels, with no dispersion forces. The rev-vdW-DF2 value comes from single points in VASP on r²SCAN's structures and spins, at each charge within 0.5 eV of the lowest in r²SCAN. HSE06's and rev-vdW-DF2's formation energies haven't been checked against measurements. HSE06's value rests on elemental Rh, and a hybrid is poorly suited to a metal with partly filled d bands.", "r²SCAN": {"program": "VASP, shifted towards our DFT code", "charge": 0, "energy_eV": 6.64}, "HSE06": {"program": "our DFT code", "charge": 0, "energy_eV": 6.03, "by_charge_with_fermi_level_at_valence_band_top_eV": {"+2": 4.11, "+1": 4.43, "0": 6.03, "−1": 11.38, "−2": 17.54, "−4": 32.89}}, "rev-vdW-DF2": {"program": "VASP, shifted towards our DFT code", "charge": 0, "energy_eV": 6.71}, "agreement": {"on_the_sign": "they agree", "spread_eV": 0.68, "spread_as_percent_of_the_mean_size": 11}}, "explaining_quantities": {"about": "These are for the first supercell, and the charges that came out stable, except those whose energy is only an estimate. Each functional relaxes from the last one's structure, and stops once it's predicted to gain under 8 meV more (16 in r²SCAN, after its first step), so distances may be a few hundredths of an Å off its own minimum, or still the last one's. One k-point can split bonds that should be equal, by as much as 6% for a soft centre in a narrow gap, and so a splitting of that size doesn't show a real distortion. A guest's move off its site may be false too. Orbitals are Kohn–Sham ones at the supercell's one k-point, which misses the band edges, and count from that functional's own valence-band top with no correction for the cell's charge, so they aren't transition levels. The nearest atoms needn't all be bonded.", "host_band_edges_on_r²SCAN's_structure_with_the_mean_potentials_aligned": {"r²SCAN": {"valence_band_top_eV": 0.0, "conduction_band_bottom_eV": 7.15}, "HSE06": {"valence_band_top_eV": -0.88, "conduction_band_bottom_eV": 7.23}}, "host_static_permittivity_in_r²SCAN_principal_values": [9.4, 9.4, 11.4], "r²SCAN": {"moments_and_shares": "within VASP's atomic spheres", "nearest_atoms_of_the_replaced_atom_Å": {"O": [1.86, 1.86, 1.86, 1.97, 1.97, 1.97]}, "by_charge": {"+3": {"nearest_atoms_Å": {"O": [1.89, 1.89, 1.89, 1.96, 1.97, 1.97]}, "guest_off_its_site_Å": 0.08, "largest_move_of_a_host_atom_Å": 0.17, "the_cell's_moment_μB": 3, "moment_on_the_guest_μB": 1.3, "highest_filled_orbital": {"eV": -0.25, "percent_on_the_guest": 1}, "lowest_empty_orbital": {"eV": 0.2, "percent_on_the_guest": 46}}, "+2": {"nearest_atoms_Å": {"O": [1.92, 1.92, 1.93, 1.97, 1.98, 1.99]}, "guest_off_its_site_Å": 0.07, "largest_move_of_a_host_atom_Å": 0.15, "the_cell's_moment_μB": 2, "moment_on_the_guest_μB": 1.11, "highest_filled_orbital": {"eV": 0.17, "percent_on_the_guest": 48}, "lowest_empty_orbital": {"eV": 0.5, "percent_on_the_guest": 56}}, "+1": {"nearest_atoms_Å": {"O": [1.95, 1.96, 1.97, 2.0, 2.0, 2.01]}, "guest_off_its_site_Å": 0.05, "largest_move_of_a_host_atom_Å": 0.1, "the_cell's_moment_μB": 1, "moment_on_the_guest_μB": 0.72, "highest_filled_orbital": {"eV": 0.58, "percent_on_the_guest": 61}, "lowest_empty_orbital": {"eV": 1.16, "percent_on_the_guest": 70}}, "0": {"nearest_atoms_Å": {"O": [2.01, 2.02, 2.02, 2.02, 2.03, 2.03]}, "guest_off_its_site_Å": 0.07, "largest_move_of_a_host_atom_Å": 0.13, "the_cell's_moment_μB": 0, "highest_filled_orbital": {"eV": 1.47, "percent_on_the_guest": 74}, "lowest_empty_orbital": {"eV": 4.79, "percent_on_the_guest": 68}}, "-1": {"nearest_atoms_Å": {"O": [2.04, 2.04, 2.09, 2.09, 2.16, 2.23]}, "guest_off_its_site_Å": 0.02, "largest_move_of_a_host_atom_Å": 0.29, "the_cell's_moment_μB": 1, "moment_on_the_guest_μB": 0.79, "highest_filled_orbital": {"eV": 4.28, "percent_on_the_guest": 70}, "lowest_empty_orbital": {"eV": 5.18, "percent_on_the_guest": 72}}, "-2": {"nearest_atoms_Å": {"O": [2.13, 2.13, 2.13, 2.27, 2.27, 2.27], "Al": [2.64]}, "guest_off_its_site_Å": 0.09, "largest_move_of_a_host_atom_Å": 0.32, "the_cell's_moment_μB": 2, "moment_on_the_guest_μB": 1.66, "highest_filled_orbital": {"eV": 4.82, "percent_on_the_guest": 75}, "lowest_empty_orbital": {"eV": 7.38, "percent_on_the_guest": 84}}, "-4": {"nearest_atoms_Å": {"O": [1.96, 2.03, 2.41], "Al": [2.35, 2.48, 2.51]}, "guest_off_its_site_Å": 1.04, "largest_move_of_a_host_atom_Å": 0.86, "the_cell's_moment_μB": 0, "highest_filled_orbital": {"eV": 4.4, "percent_on_the_guest": 71}, "lowest_empty_orbital": {"eV": 7.67, "percent_on_the_guest": 43}}}}, "HSE06": {"moments_and_shares": "Hirshfeld's and Voronoi's, in our DFT code", "nearest_atoms_of_the_replaced_atom_Å": {"O": [1.86, 1.86, 1.86, 1.97, 1.97, 1.97]}, "by_charge": {"+2": {"nearest_atoms_Å": {"O": [1.89, 1.89, 1.9, 1.95, 1.96, 1.96]}, "guest_off_its_site_Å": 0.07, "largest_move_of_a_host_atom_Å": 0.15, "the_cell's_moment_μB": 2, "moment_on_the_guest_μB": 1.13, "highest_filled_orbital": {"eV": -0.01, "percent_on_the_guest": 27}, "lowest_empty_orbital": {"eV": 1.55, "percent_on_the_guest": 51}}, "+1": {"nearest_atoms_Å": {"O": [1.93, 1.95, 1.95, 1.97, 1.98, 1.98]}, "guest_off_its_site_Å": 0.06, "largest_move_of_a_host_atom_Å": 0.11, "the_cell's_moment_μB": 1, "moment_on_the_guest_μB": 0.71, "highest_filled_orbital": {"eV": 0.33, "percent_on_the_guest": 42}, "lowest_empty_orbital": {"eV": 2.46, "percent_on_the_guest": 64}}, "0": {"nearest_atoms_Å": {"O": [2.0, 2.0, 2.0, 2.0, 2.0, 2.0]}, "guest_off_its_site_Å": 0.08, "largest_move_of_a_host_atom_Å": 0.11, "the_cell's_moment_μB": 0, "highest_filled_orbital": {"eV": 1.25, "percent_on_the_guest": 60}, "lowest_empty_orbital": {"eV": 6.43, "percent_on_the_guest": 60}}, "-1": {"nearest_atoms_Å": {"O": [2.02, 2.03, 2.06, 2.06, 2.15, 2.21]}, "guest_off_its_site_Å": 0.03, "largest_move_of_a_host_atom_Å": 0.28, "the_cell's_moment_μB": 1, "moment_on_the_guest_μB": 0.75, "highest_filled_orbital": {"eV": 4.11, "percent_on_the_guest": 58}, "lowest_empty_orbital": {"eV": 6.92, "percent_on_the_guest": 64}}, "-2": {"nearest_atoms_Å": {"O": [2.12, 2.12, 2.12, 2.25, 2.25, 2.26], "Al": [2.63]}, "guest_off_its_site_Å": 0.08, "largest_move_of_a_host_atom_Å": 0.3, "the_cell's_moment_μB": 2, "moment_on_the_guest_μB": 1.58, "highest_filled_orbital": {"eV": 4.69, "percent_on_the_guest": 64}, "lowest_empty_orbital": {"eV": 8.95, "percent_on_the_guest": 66}}, "-4": {"nearest_atoms_Å": {"O": [1.93, 2.0, 2.46, 2.47], "Al": [2.25, 2.47]}, "guest_off_its_site_Å": 0.97, "largest_move_of_a_host_atom_Å": 0.92, "the_cell's_moment_μB": 0, "highest_filled_orbital": {"eV": 4.5, "percent_on_the_guest": 52}, "lowest_empty_orbital": {"eV": 8.88, "percent_on_the_guest": 17}}}}, "DD-RSH-CAM": {"moments_and_shares": "Hirshfeld's and Voronoi's, in our DFT code", "nearest_atoms_of_the_replaced_atom_Å": {"O": [1.86, 1.86, 1.86, 1.97, 1.97, 1.97]}, "by_charge": {"+4": {"is_settled": false, "nearest_atoms_Å": {"O": [1.85, 1.88, 1.91, 1.93, 1.93, 1.95]}, "guest_off_its_site_Å": 0.17, "largest_move_of_a_host_atom_Å": 0.21, "the_cell's_moment_μB": 4, "moment_on_the_guest_μB": 0.98, "highest_filled_orbital": {"eV": -0.27, "percent_on_the_guest": 4}, "lowest_empty_orbital": {"eV": 3.8, "percent_on_the_guest": 21}}, "+3": {"nearest_atoms_Å": {"O": [1.85, 1.88, 1.91, 1.92, 1.93, 1.95]}, "guest_off_its_site_Å": 0.15, "largest_move_of_a_host_atom_Å": 0.18, "the_cell's_moment_μB": 3, "moment_on_the_guest_μB": 0.99, "highest_filled_orbital": {"eV": -0.26, "percent_on_the_guest": 2}, "lowest_empty_orbital": {"eV": 3.71, "percent_on_the_guest": 21}}, "+2": {"nearest_atoms_Å": {"O": [1.82, 1.88, 1.93, 1.93, 1.94, 1.97]}, "guest_off_its_site_Å": 0.08, "largest_move_of_a_host_atom_Å": 0.16, "the_cell's_moment_μB": 2, "moment_on_the_guest_μB": 1.28, "highest_filled_orbital": {"eV": -0.18, "percent_on_the_guest": 10}, "lowest_empty_orbital": {"eV": 3.73, "percent_on_the_guest": 57}}, "+1": {"nearest_atoms_Å": {"O": [1.93, 1.94, 1.95, 1.96, 1.96, 1.97]}, "guest_off_its_site_Å": 0.06, "largest_move_of_a_host_atom_Å": 0.11, "the_cell's_moment_μB": 1, "moment_on_the_guest_μB": 0.8, "highest_filled_orbital": {"eV": 0.06, "percent_on_the_guest": 29}, "lowest_empty_orbital": {"eV": 4.8, "percent_on_the_guest": 69}}, "0": {"nearest_atoms_Å": {"O": [1.99, 2.0, 2.0, 2.0, 2.0, 2.0]}, "guest_off_its_site_Å": 0.07, "largest_move_of_a_host_atom_Å": 0.11, "the_cell's_moment_μB": 0, "highest_filled_orbital": {"eV": 0.88, "percent_on_the_guest": 54}, "lowest_empty_orbital": {"eV": 8.86, "percent_on_the_guest": 61}}, "-1": {"nearest_atoms_Å": {"O": [2.03, 2.03, 2.06, 2.06, 2.15, 2.2]}, "guest_off_its_site_Å": 0.02, "largest_move_of_a_host_atom_Å": 0.28, "the_cell's_moment_μB": 1, "moment_on_the_guest_μB": 0.78, "highest_filled_orbital": {"eV": 3.78, "percent_on_the_guest": 55}, "lowest_empty_orbital": {"eV": 9.36, "percent_on_the_guest": 66}}, "-2": {"nearest_atoms_Å": {"O": [2.13, 2.13, 2.13, 2.25, 2.25, 2.25], "Al": [2.63]}, "guest_off_its_site_Å": 0.09, "largest_move_of_a_host_atom_Å": 0.31, "the_cell's_moment_μB": 2, "moment_on_the_guest_μB": 1.64, "highest_filled_orbital": {"eV": 4.37, "percent_on_the_guest": 62}, "lowest_empty_orbital": {"eV": 11.14, "percent_on_the_guest": 2}}, "-4": {"nearest_atoms_Å": {"O": [1.93, 2.0, 2.43, 2.5], "Al": [2.25, 2.45]}, "guest_off_its_site_Å": 0.94, "largest_move_of_a_host_atom_Å": 0.97, "the_cell's_moment_μB": 0, "highest_filled_orbital": {"eV": 5.01, "percent_on_the_guest": 50}, "lowest_empty_orbital": {"eV": 10.93, "percent_on_the_guest": 10}}}}}, "structure": {"host": {"relaxed_in": "r²SCAN", "relaxed_by": "our DFT code", "cell": {"a": 4.759, "c": 12.996}, "sites": [["Al", "12c", 0, 0, 0.1481], ["O", "18e", 0.3064, 0, 0.25]], "starting_structure": "a measured one from the Crystallography Open Database"}, "defect_in_r²SCAN": {"supercell_vectors_Å": [[-4.759, -8.244, 0.0], [-9.519, 0.0, 0.0], [-4.759, -2.748, -8.664]], "the_16_nearest_atoms_from_the_guest_by_charge_Å": {"+3": [["O", 0.88, 1.39, -0.92], ["O", 0.76, -1.47, -0.92], ["O", -1.65, 0.07, -0.93], ["O", 1.49, 0.04, 1.27], ["O", -0.79, 1.27, 1.28], ["O", -0.72, -1.32, 1.28], ["Al", -0.01, 0.0, 2.74], ["Al", 2.49, 1.42, 0.42], ["Al", -0.02, -2.86, 0.42], ["Al", -2.48, 1.45, 0.42], ["O", 3.09, 0.13, -0.91], ["O", -1.66, 2.61, -0.91], ["O", -1.44, -2.75, -0.91], ["Al", 2.45, -1.37, -1.8], ["Al", -0.05, 2.8, -1.81], ["Al", -2.41, -1.45, -1.81]], "+2": [["O", -1.67, 0.07, -0.94], ["O", 0.76, -1.51, -0.91], ["O", 0.92, 1.43, -0.92], ["O", 1.49, 0.04, 1.29], ["O", -0.78, 1.27, 1.31], ["O", -0.72, -1.32, 1.3], ["Al", -0.01, -0.01, 2.73], ["Al", -2.45, 1.42, 0.43], ["Al", 2.47, 1.41, 0.41], ["Al", 0.0, -2.84, 0.42], ["O", -1.66, 2.61, -0.89], ["O", 3.1, 0.12, -0.9], ["O", -1.44, -2.75, -0.9], ["Al", -0.04, 2.79, -1.78], ["Al", 2.43, -1.37, -1.78], ["Al", -2.41, -1.44, -1.78]], "+1": [["O", -1.72, 0.09, -0.92], ["O", 0.79, -1.55, -0.92], ["O", 0.96, 1.45, -0.92], ["O", 1.5, 0.03, 1.32], ["O", -0.72, -1.32, 1.33], ["O", -0.78, 1.29, 1.33], ["Al", 0.0, 0.0, 2.7], ["Al", 0.01, -2.8, 0.43], ["Al", -2.43, 1.41, 0.43], ["Al", 2.43, 1.41, 0.43], ["O", -1.44, -2.74, -0.88], ["O", -1.65, 2.63, -0.88], ["O", 3.1, 0.12, -0.89], ["Al", -0.02, 2.78, -1.75], ["Al", 2.42, -1.37, -1.75], ["Al", -2.4, -1.41, -1.76]], "0": [["O", 0.78, -1.6, -0.95], ["O", 0.99, 1.48, -0.95], ["O", -1.78, 0.12, -0.95], ["O", 1.53, 0.03, 1.33], ["O", -0.79, 1.31, 1.33], ["O", -0.74, -1.34, 1.33], ["Al", 0.0, 0.0, 2.62], ["Al", 2.39, 1.39, 0.4], ["Al", 0.01, -2.77, 0.4], ["Al", -2.41, 1.38, 0.4], ["O", 3.1, 0.11, -0.91], ["O", -1.46, -2.74, -0.91], ["O", -1.65, 2.63, -0.91], ["Al", 2.4, -1.38, -1.76], ["Al", -0.01, 2.77, -1.76], ["Al", -2.4, -1.39, -1.76]], "-1": [["O", 0.8, -1.63, -0.92], ["O", 1.01, 1.52, -0.91], ["O", -0.75, -1.35, 1.4], ["O", -0.8, 1.34, 1.39], ["O", -1.94, 0.15, -0.93], ["O", 1.62, 0.07, 1.53], ["Al", 0.02, 0.01, 2.61], ["Al", 2.36, 1.37, 0.48], ["Al", 0.0, -2.74, 0.45], ["Al", -2.39, 1.37, 0.44], ["O", 3.09, 0.11, -0.85], ["O", -1.47, -2.73, -0.86], ["O", -1.66, 2.65, -0.86], ["Al", 2.39, -1.37, -1.71], ["Al", -0.02, 2.77, -1.7], ["Al", -2.42, -1.37, -1.7]], "-2": [["O", 1.1, 1.62, -0.84], ["O", -1.95, 0.14, -0.84], ["O", 0.86, -1.76, -0.84], ["O", -0.85, 1.37, 1.6], ["O", 1.62, 0.05, 1.6], ["O", -0.76, -1.43, 1.6], ["Al", 0.0, 0.0, 2.64], ["Al", 0.01, -2.7, 0.56], ["Al", 2.34, 1.36, 0.56], ["Al", -2.34, 1.34, 0.56], ["Al", -2.4, -1.38, -1.6], ["Al", 2.4, -1.38, -1.6], ["Al", 0.0, 2.77, -1.6], ["O", -1.46, -2.75, -0.75], ["O", 3.11, 0.11, -0.75], ["O", -1.65, 2.64, -0.75]], "-4": [["O", 0.23, 1.88, 0.5], ["O", 0.25, -2.02, -0.02], ["Al", -0.46, -0.13, -2.3], ["O", -2.41, -0.07, -0.01], ["Al", 1.83, 1.09, -1.27], ["Al", 1.76, 1.15, 1.36], ["Al", 1.85, -1.53, -0.8], ["O", 1.04, -0.18, 2.35], ["O", 1.32, -0.34, -2.39], ["O", 2.79, -0.14, -0.04], ["Al", -0.59, 2.63, -0.8], ["O", -1.36, 1.1, 2.36], ["O", -1.4, 1.4, -2.2], ["O", -1.47, -1.64, -2.11], ["O", -1.28, -1.56, 2.3], ["Al", -0.57, -2.9, 1.37]]}}}, "notes": {"on all the methods": ["Charges from +4 to −4 were calculated, in a supercell of 80 atoms whose images lie 9.5 Å apart. There, at one mean-value k-point, away from Γ, VASP relaxed 105 defect structures with PBEsol, and then, with r²SCAN, the best at each charge that the defect held. A relaxation stops, often at its first step in the second functional, once it is predicted to gain under 4 meV more in the first or 8 meV in the second (16 after its first step), and that gain is counted. One that runs out of steps may have up to 50 meV left. The size correction (after Kumagai and Oba) uses a static permittivity of 9.4 to 11.4 by axis. Of the structures in PBEsol, 48 began from random distortions, at charges of +3, +2, +1, 0, −1, −2, −3 and −4, and one of these came to no usable end. Where PBEsol left other forms near the best there, the lowest few were relaxed in r²SCAN too. Last, seven in PBEsol began from the best structure of a nearby charge. That stage found no clearly lower state that is counted. Since the first supercell's size can decide between close structures, two more of them, at a charge of −4, were relaxed in r²SCAN in a larger one too. No clearly lower state came of that.", "An electron that might trap itself beside it wasn't sought.", "Only the nearest neighbours are listed, so longer bonds may be left out.", "Every value leaves out spin–orbit coupling, which in r²SCAN hardly changes the host's gap.", "The host was relaxed with its symmetry kept. On a coarser k-mesh that both codes took, VASP's gap with the supercell's PAW files differs from our DFT code's in HSE06 by −0.025 eV (−0.3%), and in DD-RSH-CAM by −0.117 eV (−1.2%). The conduction-band bottom is set by our DFT code's gap, so depths below it from VASP's cells would change by as much against VASP's own.", "DD-RSH-CAM's share of exact exchange comes from the electronic permittivity in r²SCAN, and wasn't made self-consistent. Fitted to the screening in the random-phase approximation on r²SCAN's bands, its inverse range is 1.56 Å⁻¹.", "The search can still miss a lower structure. In 91 settled defects of a random sample, twelve further random starting structures at each charge that they held lowered the least energy at some Fermi level by over 0.1 eV in 11, in r²SCAN's first supercell. The median of those falls was 0.4 eV (17% of the gap), and the largest 1.9 eV. Counting unstable charges too, 27 of 424 states fell by over 0.1 eV. This record's values include no such further random structures.", "To scale any error here, 0.1 eV is 1.2% of this crystal's gap in HSE06. The tests and other runs of ours that the methods' notes cite mostly used earlier builds of the programs."], "on r²SCAN": ["Aligned by the mean electrostatic potential, HSE06's valence-band top lies 0.88 eV below r²SCAN's, and its conduction-band bottom 0.07 eV above r²SCAN's, whose gap is 7.15 eV with the supercell's settings. Unless it is said below, a deep level stays put while those edges move, so its depth changes by that edge's shift.", "With r²SCAN, VASP also relaxed the states that are stable or nearly so in a larger supercell, of 190 atoms whose images lie 12.7 Å apart, and corrected them likewise. That changed their energies by −0.05 eV at +3, 0.00 eV at +2, −0.01 eV at +1, −0.02 eV at 0, −0.08 eV at −1, −0.26 eV at −2, −0.50 eV at −3 and −0.29 eV at −4. The results include those changes, while the structures and the relaxation that follows a capture are the first cell's. Any other charge takes the change of the nearest one that was repeated. Counting from the valence-band top, the first cell alone gave (+3/+2) at 0.18 eV; (+2/+1) at 0.85 eV; (+1/0) at 1.97 eV; (0/−1) at 5.63 eV; (−1/−2) at 6.51 eV; (−2/−4) at 7.79 eV. A still larger cell might move (−1/−2) by up to as much again, either way.", "The level (−2/−4) takes more than one electron at once (negative U), and there the charge −3 lies 0.27 eV higher.", "At a charge of 0, it has 6 O at 2.02 Å, where Al had 6 O at 1.86 to 1.97 Å. At a charge of −1, with one unpaired electron and 80% of the atoms' spin on one Rh, it has 6 O at 2.04 to 2.23 Å, where Al had 6 O at 1.86 to 1.97 Å. At a charge of +1, with one unpaired electron and 73% of the atoms' spin on one Rh, it has 6 O at 1.95 to 2.01 Å, where Al had 6 O at 1.86 to 1.97 Å. At a charge of +2, with two unpaired electrons and 58% of the atoms' spin on one Rh, it has 6 O at 1.92 to 1.99 Å, where Al had 6 O at 1.86 to 1.97 Å. At a charge of −2, with two unpaired electrons and 83% of the atoms' spin on one Rh, it has 6 O at 2.13 to 2.27 Å, where Al had 6 O at 1.86 to 1.97 Å.", "At a charge of −1 the defect can capture a hole from the valence-band top, which frees 5.58 eV. The atoms then move, by 1.4 amu^½ Å in mass-weighted distance, and give 1.49 eV to phonons, so the emission peaks at 4.09 eV. Of that relaxation, 0.49 eV is the correction for the cell's size, mostly for the ions' polarisation beyond it. The motion and its forces are only those within the cell. By the forces that set off that motion, the phonons' mean energy is 77 meV, and so the Huang–Rhys factor is 19. That makes the band 0.80 eV wide at half its height in the cold, and 0.84 eV at 300 K. The two states' parabolas cross 2.8 eV up, which is the classical barrier to capture without light. Any error in HSE06's gap passes into these energies. Stiff modes rule the phonons' mean energy, so the Huang–Rhys factor is a lower bound. This isn't the light of a transition within Rh's own d or f shells, which wasn't calculated. The hole is taken from its band's edge, though by this method it first traps itself in this crystal, by 0.80 eV, which would lower the zero-phonon line by as much. In our tests of an earlier version of this method in GaN, emission peaks were 0.15 to 0.9 eV too low, or 4 to 26% of its gap.", "Where Rh has a partly filled d or f shell, its levels are less sure, since r²SCAN misplaces such a shell. At a charge of +4 a state with four unpaired electrons lay lowest in PBEsol, but had some of its charge in a band. So the one that was kept, with no unpaired electrons, may be an excited state, and that charge more stable than it seems. That near the valence-band top, and at so high a charge, (+3/+2) may not lie in the gap at all, given the error of the correction for the cell's size. The search stops at a charge of −4, though the defect may have room for more electrons. So a level may be missing, and the formation energy too high where the Fermi level is high.", "No formation energy is given at a charge of +4, where the spin that lay lowest in PBEsol had some of its charge in a band, so that the one that was kept may be an excited state.", "O₂ is taken as no richer than at 1000 K and 1 bar, and all else is at 0 K. With the Fermi level less than 1.24 eV above the valence-band top, or less than 1.82 eV below the conduction-band bottom, its energy is below zero, so it would form until it had pushed the Fermi level back.", "The size correction reaches 2.7 eV in the first supercell, so the energy at a charge of +3, −3 and −4 is less sure. The level (+3/+2) lies inside r²SCAN's own valence band, and would leave the gap if it moved with that edge to HSE06's. The level (+2/+1) lies inside r²SCAN's own valence band, and would leave the gap if it moved with that edge to HSE06's. By this method, the last hole at a charge of +3 and +2 is bound hardly more deeply, if at all, than one that traps itself in the perfect crystal, which gains 0.80 eV with its self-interaction avoided. So it may belong or pass to the host, and those charges may not be stable. Its structure at a charge of +3 and −4 isn't described here, and may differ by bonds that are broken or made. HSE06 often makes so wide a gap too narrow, by a few tenths of an eV or, in the widest, by over 2 eV, so levels may lie further from one edge or both than is given, and one just inside the true gap may be missed. The edges' error also passes into the formation energies of charged states, and of those with a shallow or localised carrier.", "The chemical potentials rest on energies at 0 K in r²SCAN, by our DFT code, of the elements, the host and any competing phases, each relaxed within its symmetry and searched for lower magnetic states in small cells. Those phases were picked from lists of known and predicted crystals by earlier calculations and learned potentials' estimates, so one may have been missed. Unmeasured cells that seem to be only the host with a little of the guest weren't counted.", "The formation energy depends only on the difference between the two chemical potentials, and other pairs may give the same.", "The potentials depend on a compound of which our lists have no measured structure. If it isn't really so stable, the defect would usually cost less."], "on HSE06": ["Our DFT code then relaxed the perfect cell and twelve of the defect's structures in HSE06, on the same lattice. The perfect cell's atoms hardly moved. The valence-band top and the gap of 8.12 eV are HSE06's by our DFT code for the crystal's own cell, whose atoms were relaxed likewise, but on a k-mesh and with its symmetry kept. That widened the gap by 0.01 eV.", "At each structure's end our DFT code searched for a lower electronic state, with the net spin free. The atoms were held in that search, so it can miss a state that is lower only once they have moved. For the states that count it found none more than 0.03 eV lower.", "At a charge of +4 the defect was also relaxed from the structure and spin that it has in DD-RSH-CAM, which gave the state that counts, whose gain on relaxing is from there. At a charge of −4 the defect was also relaxed from the structure and spin that it has in DD-RSH-CAM, which gave the state that counts, whose gain on relaxing is from there.", "With r²SCAN, VASP also relaxed the states that are stable or nearly so in a larger supercell, of 190 atoms whose images lie 12.7 Å apart, and corrected them likewise. That changed their energies by −0.05 eV at +3, 0.00 eV at +2, −0.01 eV at +1, −0.02 eV at 0, −0.08 eV at −1, −0.26 eV at −2, −0.50 eV at −3 and −0.29 eV at −4. HSE06 wasn't run in that cell, and its energies at those charges are given the same changes. A still larger cell might move a level by up to as much again, either way. Any other charge takes the change of the nearest one that was repeated.", "As the Fermi level rises through the gap, the defect's charge goes from +2 to +1, then 0, then −1, then −2, then −4. (+2/+1) lies 0.32 eV above the valence-band top and 7.80 eV below the conduction-band bottom. (+1/0) lies 1.60 eV above the valence-band top and 6.52 eV below the conduction-band bottom. (0/−1) lies 5.35 eV above the valence-band top and 2.77 eV below the conduction-band bottom. (−1/−2) lies 6.16 eV above the valence-band top and 1.96 eV below the conduction-band bottom. (−2/−4) lies 7.68 eV above the valence-band top and 0.44 eV below the conduction-band bottom. It takes more than one electron at once (negative U), and there the charge −3 lies 0.31 eV higher.", "Counting from the valence-band top, the study from r²SCAN's energies, in HSE06's gap of 8.11 eV on r²SCAN's structure, has (+3/+2) at 0.23 eV; (+2/+1) at 0.84 eV; (+1/0) at 1.95 eV; (0/−1) at 5.58 eV; (−1/−2) at 6.33 eV; (−2/−4) at 7.78 eV.", "At a charge of 0, it has 6 O at 2.00 Å, where Al had 6 O at 1.86 to 1.97 Å. At a charge of +1, with one unpaired electron and 71% of the atoms' spin on one Rh, it has 6 O at 1.93 to 1.98 Å, where Al had 6 O at 1.86 to 1.97 Å. At a charge of −1, with one unpaired electron and 75% of the atoms' spin on one Rh, it has 6 O at 2.02 to 2.21 Å, where Al had 6 O at 1.86 to 1.97 Å. At a charge of +2, with two unpaired electrons and 56% of the atoms' spin on one Rh, it has 6 O at 1.89 to 1.96 Å, where Al had 6 O at 1.86 to 1.97 Å. At a charge of −2, with two unpaired electrons and 79% of the atoms' spin on one Rh, it has 6 O at 2.12 to 2.26 Å, where Al had 6 O at 1.86 to 1.97 Å.", "The defect's own relaxation in HSE06 gained 0.37 eV at +4, 0.11 eV at +3, 0.07 eV at +2, 0.04 eV at +1, 0.04 eV at 0, 0.02 eV at −1, 0.02 eV at −2, 0.02 eV at −3 and 0.05 eV at −4.", "At a charge of −1 the defect can capture a hole from the valence-band top, which frees 5.35 eV. The atoms then move, by 1.4 amu^½ Å in mass-weighted distance, and give 1.52 eV to phonons, so the emission peaks at 3.83 eV. Of that relaxation, 0.49 eV is the correction for the cell's size, mostly for the ions' polarisation beyond it. The motion and its forces are only those within the cell. By the forces that set off that motion, the phonons' mean energy is 79 meV, and so the Huang–Rhys factor is 19. That makes the band 0.81 eV wide at half its height in the cold, and 0.85 eV at 300 K. The two states' parabolas cross 2.4 eV up, which is the classical barrier to capture without light. Any error in HSE06's gap passes into these energies. Stiff modes rule the phonons' mean energy, so the Huang–Rhys factor is a lower bound. This isn't the light of a transition within Rh's own d or f shells, which wasn't calculated. This hybrid's light, as it's calculated here, wasn't checked against measurement.", "Where Rh has a partly filled d or f shell, its levels are less sure, since its starting structures and spins come from semilocal functionals, and a hybrid too can misplace such a shell. The search stops at a charge of −4, though the defect may have room for more electrons. So a level may be missing where the Fermi level is high.", "In the study in r²SCAN, the last hole at a charge of +2 is bound hardly more deeply, if at all, than one that traps itself in the perfect crystal, which gains 0.80 eV with its self-interaction avoided. So it may belong or pass to the host, and that charge may not be stable. HSE06 often makes so wide a gap too narrow, by a few tenths of an eV or, in the widest, by over 2 eV, so levels may lie further from one edge or both than is given, and one just inside the true gap may be missed."], "on DD-RSH-CAM": ["Our DFT code then relaxed the perfect cell and eleven of the defect's structures in DD-RSH-CAM, on the same lattice. The perfect cell's atoms hardly moved. The valence-band top and the gap of 9.99 eV are DD-RSH-CAM's by our DFT code for the crystal's own cell, whose atoms were relaxed likewise, but on a k-mesh and with its symmetry kept. That widened the gap by 0.01 eV. DD-RSH-CAM's share of exact exchange falls from 100% at short range to 32% at long range, which is the inverse of the crystal's electronic permittivity, and is half way between at 0.3 Å.", "At a charge of +4 the last holes include some on the host's atoms, up to 4.5 Å from the guest. Their level of 0.51 eV is hardly deeper, if at all, than that of a hole in the perfect crystal, which we estimate at 1.51 eV. So that charge isn't counted. Whether a charge more positive than +3 is stable isn't known.", "At each structure's end our DFT code searched for a lower electronic state, with the net spin free. The atoms were held in that search, so it can miss a state that is lower only once they have moved. For the states that count it found none more than 0.03 eV lower.", "At a charge of −4 the defect was also relaxed from the structure and spin that it has in HSE06, which gave no clearly lower state that it holds tightly.", "With r²SCAN, VASP also relaxed the states that are stable or nearly so in a larger supercell, of 190 atoms whose images lie 12.7 Å apart, and corrected them likewise. That changed their energies by −0.05 eV at +3, 0.00 eV at +2, −0.01 eV at +1, −0.02 eV at 0, −0.08 eV at −1, −0.26 eV at −2, −0.50 eV at −3 and −0.29 eV at −4. DD-RSH-CAM wasn't run in that cell, and its energies at those charges are given the same changes. A still larger cell might move a level by up to as much again, either way. Any other charge takes the change of the nearest one that was repeated.", "As the Fermi level rises through the gap, the defect's charge seems to go from +4 to +3, then +2, then +1, then 0, then −1, then −2, then −4. (+4/+3) isn't settled, and came out 0.51 eV above the valence-band top and 9.48 eV below the conduction-band bottom. (+3/+2) lies 0.72 eV above the valence-band top and 9.27 eV below the conduction-band bottom. (+2/+1) lies 1.12 eV above the valence-band top and 8.87 eV below the conduction-band bottom. (+1/0) lies 2.53 eV above the valence-band top and 7.46 eV below the conduction-band bottom. (0/−1) lies 6.35 eV above the valence-band top and 3.64 eV below the conduction-band bottom. (−1/−2) lies 7.18 eV above the valence-band top and 2.81 eV below the conduction-band bottom. (−2/−4) lies 9.37 eV above the valence-band top and 0.62 eV below the conduction-band bottom. It takes more than one electron at once (negative U), and there the charge −3 lies 0.42 eV higher.", "Counting from the valence-band top, the study from r²SCAN's energies, in HSE06's gap of 8.1 eV, has (+3/+2) at 0.23 eV; (+2/+1) at 0.84 eV; (+1/0) at 1.95 eV; (0/−1) at 5.58 eV; (−1/−2) at 6.33 eV; (−2/−4) at 7.78 eV. That puts (+3/+2) 7.88 eV, (+2/+1) 7.27 eV, (+1/0) 6.16 eV, (0/−1) 2.53 eV, (−1/−2) 1.78 eV and (−2/−4) 0.33 eV below HSE06's conduction-band bottom.", "At a charge of 0, it has 6 O at 2.00 Å, where Al had 6 O at 1.86 to 1.97 Å. At a charge of +1, with one unpaired electron and 80% of the atoms' spin on one Rh, it has 6 O at 1.93 to 1.97 Å, where Al had 6 O at 1.86 to 1.97 Å. At a charge of −1, with one unpaired electron and 78% of the atoms' spin on one Rh, it has 6 O at 2.03 to 2.20 Å, where Al had 6 O at 1.86 to 1.97 Å. At a charge of +2, with two unpaired electrons and 64% of the atoms' spin on one Rh, it has 6 O at 1.82 to 1.97 Å, where Al had 6 O at 1.86 to 1.97 Å. At a charge of −2, with two unpaired electrons and 82% of the atoms' spin on one Rh, it has 6 O at 2.13 to 2.25 Å, where Al had 6 O at 1.86 to 1.97 Å.", "The defect's own relaxation in DD-RSH-CAM gained 1.55 eV at +4, 0.47 eV at +3, 0.22 eV at +2, 0.08 eV at +1, 0.06 eV at 0, 0.03 eV at −1, 0.02 eV at −2, 0.10 eV at −3 and 0.18 eV at −4.", "At a charge of −1 the defect can capture a hole from the valence-band top, which frees 6.35 eV. The atoms then move, by 1.5 amu^½ Å in mass-weighted distance, and give 1.64 eV to phonons, so the emission peaks at 4.71 eV. Of that relaxation, 0.50 eV is the correction for the cell's size, mostly for the ions' polarisation beyond it. The motion and its forces are only those within the cell. By the forces that set off that motion, the phonons' mean energy is 81 meV, and so the Huang–Rhys factor is 20. That makes the band 0.86 eV wide at half its height in the cold, and 0.89 eV at 300 K. The two states' parabolas cross 3.4 eV up, which is the classical barrier to capture without light. Any error in DD-RSH-CAM's gap passes into these energies. Stiff modes rule the phonons' mean energy, so the Huang–Rhys factor is a lower bound. This isn't the light of a transition within Rh's own d or f shells, which wasn't calculated. This hybrid's light, as it's calculated here, wasn't checked against measurement.", "Where Rh has a partly filled d or f shell, its levels are less sure, since its starting structures and spins come from semilocal functionals, and a hybrid too can misplace such a shell. The search stops at a charge of −4, though the defect may have room for more electrons. So a level may be missing where the Fermi level is high.", "In the study in r²SCAN, the last hole at a charge of +3 and +2 is bound hardly more deeply, if at all, than one that traps itself in the perfect crystal, which gains 0.80 eV with its self-interaction avoided. So it may belong or pass to the host, and those charges may not be stable. In our tests on oxides of Zn, Cd or main-group metals, DD-RSH-CAM's gap was usually wider than the measured one, in nine of them by 0.7 eV on average. So this gap may be too wide, and levels may lie nearer one edge or both than is given.", "The search can miss holes that are trapped on separate anions, and the hybrid was given a further start for them only where its notes say so, on one choice of atoms. So a state with several holes may lie lower than any here, by some tenths of an eV or more, which would move or add levels on the valence band's side.", "No charge more positive than +4 was calculated, though it may reach one, so a level may be missing, and the formation energy too high."]}, "run_times": ["HSE06 single point, with a search for lower states, in our DFT code (80 atoms): 145 s on 8 vCPUs (AMD EPYC).", "HSE06 relaxation, with a search for lower states, in our DFT code (80 atoms): 60 s on 8 vCPUs (AMD EPYC).", "HSE06 band edges of the host in our DFT code (10 atoms): 10 s on 16 vCPUs (AMD EPYC).", "HSE06 relaxation of the host's own cell in our DFT code (10 atoms): 27 s on 8 vCPUs (Intel Xeon).", "HSE06 band edges of the host in our DFT code (10 atoms): 23 s on 8 vCPUs (AMD EPYC).", "HSE06 relaxation, with a search for lower states, in our DFT code, 12 runs (80 atoms): 14 to 38 s each on one H200.", "DD-RSH-CAM single point, with a search for lower states, in our DFT code (80 atoms): 190 s on 8 vCPUs (AMD EPYC).", "DD-RSH-CAM relaxation, with a search for lower states, in our DFT code (80 atoms): 142 s on 8 vCPUs (AMD EPYC).", "DD-RSH-CAM band edges of the host in our DFT code (10 atoms): 16 s on 16 vCPUs (AMD EPYC).", "DD-RSH-CAM relaxation of the host's own cell in our DFT code (10 atoms): 128 s on 8 vCPUs (Intel Xeon).", "DD-RSH-CAM band edges of the host in our DFT code (10 atoms): 110 s on 8 vCPUs (Intel Xeon).", "DD-RSH-CAM relaxation, with a search for lower states, in our DFT code, 12 runs (80 atoms): 17 to 73 s each on one H200.", "HSE06 single point, with a search for lower states, in our DFT code (80 atoms): 10 s on one H200.", "DD-RSH-CAM single point, with a search for lower states, in our DFT code (80 atoms): 11 s on one H200.", "HSE06 single point of a reference in our DFT code, 2 runs (1 atoms): 11 to 18 s each on 8 vCPUs (AMD EPYC).", "r²SCAN single point, with a search for lower states, in our DFT code, 8 runs (80 atoms): 37 to 172 s each on 8 vCPUs (AMD EPYC, Intel Xeon).", "r²SCAN single point of a reference in our DFT code, 2 runs (1 atoms): 3 s each on 8 vCPUs (AMD EPYC).", "G₀W₀ of the host in our DFT code (10 atoms): 29 s on 16 vCPUs (Intel Xeon).", "G₀W₀ of a doped supercell in our DFT code (80 atoms): 27 s on 16 vCPUs (AMD EPYC)."]}